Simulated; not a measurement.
{"formula": "CaClF", "space_group": "P4/nmm", "property": "surface energy and band edges", "of": {"face": "(0 0 1)", "termination": "Cl, with Ca at 1.10 Å beneath it as cut"}, "method": {"name": "r²SCAN on a slab, with HSE06 for the band edges that are marked so", "program": "dft", "known_error": "In our tests on ten faces, ionisation energies were on average 0.4 eV off in HSE06 and 0.8 in r²SCAN, and up to 1.1 and 1.7 too low (MgO), and seven faces' affinities 0.3 and 0.4 eV off on average, and up to 0.9 and 1.2; the surface energy is untested."}, "notes": ["The cut breaks 13.4 Ca–Cl (3.11 Å) bonds per nm², for the two new faces together.", "The slab is bare and stoichiometric. A learned potential (PET-OMat) chose its cut and starting positions, from which r²SCAN relaxed it, with its middle held. A reconstruction may have been missed.", "The remaining notes are on the crystal's structure and ground state.", "The gap of a halide in r²SCAN is typically 25 to 35% too narrow, by our tests."], "caution": "Some of these results are doubtful; see the notes after them.", "values": {"surface_energy_J_per_m2": 0.15, "ionisation_energy_eV": 8.41, "electron_affinity_eV": 2.13, "ionisation_energy_hse06_eV": 9.02, "electron_affinity_hse06_eV": 1.73, "gap_at_face_eV": 6.28, "tensile_surface_stress_averaged_over_directions_N_per_m": 1.3, "outer_atoms_move_out_from_slab_middle_A": {"Cl": 0.08}}, "structure": {"origin_choice": 2, "cell": {"a": 3.867, "c": 6.871}, "sites": [["Ca", "2c", 0.25, 0.25, 0.1932], ["Cl", "2c", 0.25, 0.25, 0.6465], ["F", "2a", 0.75, 0.25, 0]], "relaxed_in": "r²SCAN", "starting_structure": "a measured one from the Crystallography Open Database", "slab": {"atoms": 18, "thickness_A": 20.6, "surface_cell": {"a": 3.87, "b": 3.87, "gamma": 90.0}}}, "ground_state": {"method": "r²SCAN", "program": "dft", "energy_above_hull_meV_per_atom": 0, "magnetic_order": "none"}, "notes_on_the_results": {"notes": ["The gap is wider than any in our tests, so the band edges may be off by more than in those."]}, "run_times": {"this_property": ["The learned potential PET-OMat, first guess at the structure, which DFT may not use (6 atoms): 10 s on 4 vCPUs (AMD EPYC).", "The learned potential PET-OMat, screening and relaxations of candidate slabs, 3 runs (at most 128 atoms): from 35 s (1 face) to 2.2 min (12 faces) on 16 vCPUs, summing to 3.4 min.", "r²SCAN relaxation in a fixed cell (12 atoms, 25 k-points, cell with vacuum, 4 steps): 3 s on one H100 GPU.", "r²SCAN single point, 2 runs: 3 s (6 atoms, 144 k-points) and 8 s (12 atoms, 36 k-points, cell with vacuum) on 4 vCPUs.", "r²SCAN relaxation in a fixed cell (18 atoms, 25 k-points, cell with vacuum, 2 steps): 17 s on 4 vCPUs (Intel Xeon).", "r²SCAN relaxation in a fixed cell, 4 runs (cell with vacuum): from 27 s (54 atoms, 9 k-points, 5 steps) to 43 s (36 atoms, 9 k-points, 5 steps) on 16 vCPUs (Intel Xeon), summing to 2.3 min.", "r²SCAN single point, 6 runs: from 8 s (6 atoms, 156 k-points) to 74 s (36 atoms, 8 k-points, cell with vacuum) on 4 vCPUs (Intel Xeon), summing to 2.9 min.", "r²SCAN single point, 4 runs (cell with vacuum): from 14 s (54 atoms, 8 k-points) to 34 s (54 atoms, 12 k-points) on 16 vCPUs, summing to 89 s.", "r²SCAN single point with band energies, 3 runs (cell with vacuum): from 15 s (18 atoms, 36 k-points, bands at 23 k-points) to 92 s (54 atoms, 8 k-points, bands at 18 k-points) on 16 vCPUs (Intel Xeon), summing to 3.0 min.", "r²SCAN single point with band energies, 2 runs (6 atoms, bands at 1 k-point): 6 s (75 k-points) and 6 s (64 k-points) on 4 vCPUs (Intel Xeon).", "HSE06 single point with band energies (6 atoms, 75 k-points, bands at 1 k-point): 6 s on 16 vCPUs (AMD EPYC).", "HSE06 single point, 3 runs (cell with vacuum): from 14 s (12 atoms, 16 k-points) to 1.7 min (36 atoms, 9 k-points) on 16 vCPUs (Intel Xeon), summing to 2.9 min.", "Together these used 3.8 vCPU-hours and 3 s of an H100.", "These runs were for 3 cuts of its faces together."]}}